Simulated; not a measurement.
{"formula": "Y6IrSe5", "space_group": "C2/m", "property": "orbital make-up of the electronic states", "method": {"name": "r²SCAN, with Löwdin's projections of the states", "program": "our DFT code", "known_error": "In our tests on 61 crystals, our DFT code and VASP agreed within 0.05 eV on a centre and 1 point on a share nine times in ten, but another choice of orbitals often changes a share by 10 to 60% of itself, and typically moves a centre by 0.1 eV, or by 0.3 for an early metal's d and 0.7 for a metal's p."}, "notes": ["Our DFT code projects the states on free atoms' orbitals, made orthogonal by Löwdin's method, and our own script averages over energy, so counts and shares are approximate.", "A shell's centre is the mean energy of the middle 80% of its filled states, over all its element's atoms, and its marks are the means around their 10% and 90% points. Its count includes its share of the bonds, so a formally empty shell has one too.", "Energies are from the Fermi level, and states are counted down to −12 eV, or −17 for Y 4d and Se 4p. A shell may have gaps between its marks, so its centre is a mean and needn't be a level. Weight in a distant band can pull a mark far out, and the centre too.", "Densities of states are of both spins, and are converged to about 5%, except beside narrow peaks and in dips. Those at the Fermi level are averaged over about 0.1 eV, so beside a steep edge they take in its tail.", "The rest of the states lies in shells that aren't named, such as most elements' outer s, or in no orbital, as between the atoms. Most metals' empty p shells aren't projected on, so their neighbours' counts and shares take in part of that weight.", "The d shell of Y is wide enough to take in part of the neighbours' states, so its weight in the filled states and at the Fermi level can be too high.", "These states are calculated without spin–orbit coupling, which would split Ir 5d and Se 4p."], "structure": {"cell": {"a": 7.15, "b": 12.378, "c": 7.123, "beta": 109.76}, "sites": [["Y", "4i", 0.2321, 0, 0.7621], ["Y", "8j", 0.2316, 0.1555, 0.233], ["Ir", "2a", 0, 0, 0], ["Se", "2d", 0, 0.5, 0.5], ["Se", "4g", 0, 0.3346, 0], ["Se", "4h", 0, 0.1763, 0.5]], "relaxed_in": "r²SCAN", "starting_structure": "a calculated one from the Alexandria database"}, "values": {"filled_shells": {"Y 4d": {"electrons_per_atom": 2.1, "centre_eV": null, "lower_mark_eV": null, "upper_mark_eV": -0.2}, "Ir 5d": {"electrons_per_atom": 7.9, "centre_eV": -2.78, "lower_mark_eV": -3.4, "upper_mark_eV": -2.6}, "Se 4p": {"electrons_per_atom": 4.7, "centre_eV": -4.59, "lower_mark_eV": -5.7, "upper_mark_eV": -3.4}}, "states_at_the_fermi_level_per_eV_per_atom": 0.58, "mean_states_per_eV_per_atom_in_ranges_from_the_fermi_level": {"−1.5 to 0 eV": 0.28, "−0.3 to 0 eV": 0.85, "0 to 0.3 eV": 0.31, "0 to 1.5 eV": 0.39}, "shares_at_the_fermi_level_percent": {"Y 4d": 76, "Se 4p": 6, "Ir 5d": 3, "the rest": 16}, "states_at_the_fermi_level_per_eV_per_atom_of_its_element": {"Y 4d": 0.88, "Ir 5d": 0.19, "Se 4p": 0.083}}, "ground_state": {"method": "r²SCAN", "program": "our DFT code", "energy_above_hull_meV_per_atom": 0, "magnetic_order": "none"}, "notes_on_the_results": {"notes": ["Part of Y 4d lies far down, among the s bands, which pull its lower mark down to −8.9 eV, and can pull its centre too, which comes out at −3.14 eV, so neither is given as a value.", "Within 1.5 eV of the Fermi level the density of states, per eV and atom and averaged over about 0.1 eV, is highest (0.92) at −0.15 eV. It stays above half of that from −0.53 to +0.08 eV. Unaveraged, it is under 0.002, as in a gap or a very light band, from about −2.47 to −0.67 eV."]}, "run_times": {"this_property": ["Our DFT code, r²SCAN single point with density of states (12 atoms, 6×6×6 k-mesh, 1,210-point k-mesh for the density of states): 54 s on 16 vCPUs (AMD EPYC)."]}}